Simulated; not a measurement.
{"formula": "VF4", "space_group": "Cmmm", "property": "electric field gradients and quadrupole couplings", "method": {"name": "r²SCAN+U+rVV10 (U = 1 eV on V)", "program": "dft", "known_error": "In our tests on 74 crystals, none a known magnet or with a U, 83 quadrupole couplings lay typically 10% from the measured ones, but small ones can be far off, and in four salts with nearly degenerate d orbitals Fe's Mössbauer splittings were mostly 1.6 to 3 times too large."}, "notes": ["The gradients are for atoms at rest. Vzz is the tensor's principal value of largest size. A coupling is the size of eQVzz/h, for the isotope's tabulated quadrupole moment Q (Stone, IAEA, INDC(NDS)-0833, 2021). A site's number counts its element's sites in the structure's order.", "The gradients are those of the magnetic state, whose order, uneven filling of the orbitals or slight distortion can give a site a gradient or an asymmetry that the structure's symmetry forbids. Where it makes a site's atoms differ, the largest is given. An NQR line leaves out the hyperfine field of that order, which would split it.", "The remaining notes are on the crystal's structure and ground state.", "In our tests on five chlorides and bromides, the gap in r²SCAN with a U was up to 1.5 eV too narrow. We have tested no fluoride, whose gap may be several eV too narrow.", "r²SCAN+U+rVV10 can choose the wrong magnetic order, or give one to a crystal that really has none.", "A U can give moments to a compound with one d electron that really has none, as it does the metal SrVO₃, and VO₂, whose ions really pair."], "caution": "Some of these results are doubtful; see the notes after them.", "values": {"sites": {"V": {"Vzz_1e21_V_per_m2": -3.84, "asymmetry": 0.87, "Vzz_axis": "along b (towards a neighbouring F)", "isotope": "51V", "quadrupole_coupling_size_MHz": 4.83, "highest_NQR_line_MHz": 0.95}, "F1": {"Vzz_1e21_V_per_m2": 7.79, "asymmetry": 0.96}, "F2": {"Vzz_1e21_V_per_m2": 2.74, "asymmetry": 0.35}}}, "structure": {"cell": {"a": 5.751, "b": 7.081, "c": 3.019}, "sites": [["V", "2a", 0, 0, 0], ["F", "4h", 0.2111, 0, 0.5], ["F", "4i", 0, 0.2449, 0]], "relaxed_in": "r²SCAN+U+rVV10 (U = 1 eV on V)", "starting_structure": "a calculated one from the Materials Project"}, "ground_state": {"method": "r²SCAN+U+rVV10", "program": "dft", "energy_above_hull_meV_per_atom": 52, "magnetic_order": "ferromagnetic", "kind_of_order_is_decided_in_this_method": false}, "notes_on_the_results": {"notes": ["By Löwdin's projections, V's d orbitals hold 2.95 electrons, and dxy + dx²−y² − (dxz + dyz)/2 − dz² is +0.47, with z along the axis of Vzz. These counts move charge from anions to cations, so they compare only between sites with like neighbours, and to about 0.03 electron. A positive imbalance makes Vzz more positive, but uneven p orbitals, which aren't counted, often outweigh it.", "Where the asymmetry is near 1, Vzz's sign and axis say little.", "The remaining notes are on the crystal's structure and ground state.", "The crystal lies 52 meV per atom above another structure of this formula, a measured one (COD 1539645) in space group P2_1/c.", "The magnetic order is undecided, since the lowest states are too close to rank with confidence.", "The electrons with a U may settle in several states, and this is the lowest that a search found in this cell."]}, "run_times": {"this_property": ["r²SCAN+U+rVV10 single point with electric field gradients (5 atoms, 640 k-points, spin-polarised): 19 s on 4 vCPUs (AMD EPYC).", "r²SCAN+U+rVV10 single point (5 atoms, 640 k-points, spin-polarised): 21 s on 4 vCPUs (AMD EPYC).", "Together these used 2.7 vCPU-minutes."]}}